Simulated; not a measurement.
{"formula": "Sb2AsS2", "space_group": "C2/m", "property": "point defect", "of": {"defect": "O on S's site", "site": ["S", "4i", 0.3996, 0, 0.0747]}, "method": {"name": "HSE06 supercell at one k-point, with the atoms held where r²SCAN+rVV10 left them after a search in PBEsol, and corrected for its size", "program": "VASP 6.6.1, with our DFT code for the band gap and the permittivities, and pydefect 0.10.1 for the correction", "known_error": "This sort of defect wasn't checked systematically, but donors' levels deeper than 0.1 eV were 0.3 eV from measured ones on average, and anion vacancies' 0.5 eV."}, "notes": ["Charges from +2 to −2 were calculated, in a supercell of 50 atoms whose images lie 10.9 Å apart. There, at one mean-value k-point, away from Γ, VASP relaxed 17 defect structures with PBEsol, and then, with r²SCAN+rVV10, the best at each charge that the defect held. A relaxation stops, often at its first step in the second functional, once it is predicted to gain under 4 meV more in the first or 8 meV in the second, and that gain is counted. One that runs out of steps may have up to 50 meV left. The size correction (after Kumagai and Oba) uses a static permittivity of 15 to over 200 by axis. Of two sites it is on the one that is lowest at a charge of 0, by 0.19 eV in PBEsol. Its other charges were started only there, and on another site its levels may differ.", "An electron that might trap itself beside it wasn't sought. Only the nearest neighbours are listed, so longer bonds may be left out."], "caution": "Some of these results are doubtful; see the notes after them.", "structure": {"cell": {"a": 10.886, "b": 3.95, "c": 12.747, "beta": 116.44}, "sites": [["Sb", "4i", 0.0499, 0, 0.3301], ["Sb", "4i", 0.1909, 0, 0.1011], ["As", "4i", 0.3949, 0, 0.5117], ["S", "4i", 0.2037, 0, 0.7369], ["S", "4i", 0.3996, 0, 0.0747]], "relaxed_in": "r²SCAN+rVV10", "starting_structure": "a measured one from the Crystallography Open Database"}, "values": {"host_band_gap_eV": 0.64, "stable_charges": [0], "transition_levels": []}, "ground_state": {"method": "r²SCAN+rVV10", "program": "our DFT code", "energy_above_hull_meV_per_atom": 0, "magnetic_order": "none"}, "notes_on_the_results": {"notes": ["VASP then ran HSE06 on two of the defect's structures and on the perfect cell, with the atoms held. Those are the states that were stable in r²SCAN or might become so, and the hybrid hasn't tested any other charge. The valence-band top is the perfect cell's highest level, moved by r²SCAN's step from its k-point to the true top, and the gap of 0.6 eV is HSE06's by our DFT code. These values leave out spin–orbit coupling, which narrows the ground state's gap by 0.03 eV.", "The defect is neutral at every Fermi level, with no level found in the gap. No positive state was found to be stable in the gap. No negative state was found to be stable in the gap (though the crossing (0/−2) lies only 0.03 eV inside the conduction band).", "Counting from the valence-band top, the study from r²SCAN+rVV10's energies, in the same gap, has (0/−2) unsettled at 0.64 eV.", "At a charge of 0, it has 3 Sb at 2.01 to 2.40 Å, where S had 3 Sb at 2.44 to 2.82 Å, and lies 0.7 Å off the site.", "The remaining notes are on the crystal's structure and ground state.", "In r²SCAN+rVV10, a gap as narrow as this crystal's is often half the real one, or less."]}, "run_times": {"this_property": ["Our DFT code, r²SCAN single point, 2 runs (10 atoms): 4 s (36 k-points) and 11 s (180 k-points) on 4 vCPUs (AMD EPYC).", "Our DFT code, r²SCAN single point with band energies (10 atoms, 120 k-points, bands at 169 k-points): 8 s on 16 vCPUs (AMD EPYC).", "Our DFT code, r²SCAN single point with band energies, 4 runs (10 atoms): from 10 s (120 k-points, bands at 10 k-points) to 22 s (108 k-points, bands at 4 k-points) on 4 vCPUs, summing to 54 s.", "Our DFT code, HSE06 single point with band energies (10 atoms, 100 k-points, bands at 3 k-points): 41 min on 16 vCPUs (AMD EPYC).", "Our DFT code, r²SCAN DFPT Γ-point phonons, permittivity and Born charges with their ground state (10 atoms, 180 k-points, 288-point k-mesh for the field's response in a reduced basis): 28 min on 16 vCPUs (AMD EPYC).", "Our DFT code, r²SCAN DFPT Γ-point phonons with their ground state (10 atoms, 735 k-points): 35 min on 16 vCPUs (AMD EPYC).", "pydefect, finite-size charge corrections, 18 runs: 2 to 3 s each on 4 vCPUs (Intel Xeon), summing to 40 s.", "Its runs, timed or not, include those on the perfect crystal, and the semilocal search for the defect's structures."]}}